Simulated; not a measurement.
{"formula": "Sc2HfRu3Ge3", "space_group": "Amm2", "property": "Mössbauer parameters", "of": {"nucleus": "99Ru"}, "method": {"name": "r²SCAN", "program": "dft", "known_error": "In our tests its isomer shifts missed 11 measured ones by 0.06 mm/s on average, of a range of 1.9."}, "notes": ["The parameters are for atoms at rest. Velocities are for the γ ray of 89.4 keV. The coupling is eQVzz, for the excited level's tabulated quadrupole moment Q of +231 mb (Stone, IAEA, INDC(NDS)-0833, 2021). A site's number counts its element's sites in the structure's order.", "The hyperfine field rests on the calculated magnetic order, leaves out its orbital and dipolar parts, which can be as large, and isn't given as a value. In our tests on two oxides, with parallel spins, it was 0.9 and 2.9 times the measured one.", "The isomer shift is against Ru metal, from the density at the nucleus by a straight line that is fitted to the measured shifts of 11 sites. Four of those are complex ions, which we calculated in salts of our own choice. We haven't compared this nucleus's calculated couplings with measured ones.", "Spin–orbit coupling is left out, which can move the gradients at and beside Hf. In our tests it moved some heavy elements' by next to nothing, and Bi's in Bi₂Se₃ by over half.", "The gradients are those of the magnetic state, whose order, uneven filling of the orbitals or slight distortion can give a site a gradient or an asymmetry that the structure's symmetry forbids."], "caution": "The crystal's structure or ground state is in some doubt; see the notes after the results.", "structure": {"cell": {"a": 3.554, "b": 11.89, "c": 6.885}, "sites": [["Sc", "4d", 0, 0.2031, 0], ["Hf", "2a", 0, 0, 0.3917], ["Ru", "2b", 0.5, 0, 0.0481], ["Ru", "4e", 0.5, 0.1228, 0.668], ["Ge", "2a", 0, 0, 0.7992], ["Ge", "4e", 0.5, 0.1683, 0.2952]], "relaxed_in": "r²SCAN", "starting_structure": "a calculated one from the Open Quantum Materials Database"}, "values": {"sites": {"Ru1": {"isomer_shift_mm_per_s": -0.37, "quadrupole_coupling_mm_per_s": 0.58, "Vzz_1e21_V_per_m2": 7.51, "asymmetry": 0.36, "Vzz_axis": "along a", "contact_hyperfine_field_T": null}, "Ru2": {"isomer_shift_mm_per_s": -0.38, "quadrupole_coupling_mm_per_s": 0.59, "Vzz_1e21_V_per_m2": 7.66, "asymmetry": 0.27, "Vzz_axis": "along a", "contact_hyperfine_field_T": null}}, "mean_isomer_shift_mm_per_s": -0.38}, "ground_state": {"method": "r²SCAN", "program": "dft", "energy_above_hull_meV_per_atom": 0, "magnetic_order": "ferrimagnetic", "kind_of_order_is_decided_in_this_method": false}, "notes_on_the_results": {"notes": ["At Ru1 the calculation gives a contact hyperfine field of size 2.4 T.", "At Ru2 the calculation gives a contact hyperfine field of size 1.8 T.", "By Löwdin's projections, Ru1's d orbitals hold 7.45 electrons, and dxy + dx²−y² − (dxz + dyz)/2 − dz² is −0.04, with z along the axis of Vzz; Ru2's d orbitals hold 7.45 electrons, and dxy + dx²−y² − (dxz + dyz)/2 − dz² is −0.05, with z along the axis of Vzz. These counts move charge from anions to cations, so they compare only between sites with like neighbours, and to about 0.03 electron. A positive imbalance makes Vzz more positive, but uneven p orbitals, which aren't counted, often outweigh it.", "The remaining notes are on the crystal's structure and ground state.", "The magnetic order is undecided, since the lowest states are too close to rank with confidence. DFT often gives a metal weak moments that the real one lacks, so this one's may not be real."]}, "run_times": {"this_property": ["r²SCAN single point with electric field gradients, 2 runs (9 atoms, spin-polarised): 1.9 min (1,296 k-points) and 3.3 min (2,688 k-points) on 16 vCPUs (AMD EPYC).", "r²SCAN single point (9 atoms, 672 k-points, spin-polarised): 89 s on 16 vCPUs (AMD EPYC).", "Together these used 1.8 vCPU-hours."]}}